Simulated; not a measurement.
{"material": "amorphous SiO₂/largely crystalline HfO₂ with an oxide layer of 75% Al and 25% Ac", "family": "dipole layers between amorphous silica and largely crystalline hafnia", "design": {"dopant": "Ac", "codopant": "Al", "share": 75}, "added_cations_1e14_per_cm2": {"Ac": 1.81, "Al": 5.44}, "method": "Learned potentials made this structure. NEP89 quenched the two films, and PET-MAD relaxed them, and then, with every mass set to 25 u, melted the middle of the stack at 5000 K, held it at 3200 K for 4.5 ps, cooled it to 1400 K in 9 ps and then to 100 K, and relaxed it. r²SCAN at 500 eV (PAW, Γ point, dipole correction) then relaxed it for up to 12 steps, towards 0.12 eV/Å. Atoms tagged 0 stayed where the potentials put them, and those tagged 2 moved as one body. The undoped stacks' and crystalline oxides' values were calculated beforehand in the DFT code, with the same PAW files. A threshold shift is the vacuum step of a blank, which is the same stack with a layer of HfO₂, less this stack's.", "check_against_measurements": "This method missed its check: for six elements, differences between mean shifts were 0.32 V off, where 0.25 was allowed and predicting no change gives 0.44. That supports a large change's direction, and not its size. The other quantities are unchecked. No measured shift was compared for Ac. Measured with Al alone, in other stacks: +40 mV for each 10¹⁴/cm² (Suarez-Segovia et al., IEEE Electron Device Letters), and +0.12 V for 0.56 nm of its oxide (Zheng et al., IEEE Transactions on Electron Devices, 2022).", "limits": "There is no silicon channel, gate metal or fixed charge, and the layer was put at the interface by hand. The potentials have no explicit long-range electrostatics. PET-MAD's energies favour large dipoles more than r²SCAN's do, so it probably exaggerates differences between layers. The slab's free faces can set its gap. The melt's height is fixed by an assumed volume for each oxide, which the added thickness mostly repeats.", "note": "This is one small glass. Its step scatters from glass to glass by 0.6 to 1.2 V, depending on the layer, so only the mean of many is a prediction. A state's shares are as the DFT code divides it among the atoms, and another division would give other shares.", "zero_of_the_shifts": "The blank only adds HfO₂ to HfO₂, which should shift nothing, yet its vacuum step lies 0.26 ± 0.05 V from that of the stack with no layer, for an unknown cause. So the zero of these shifts is unsure by about that much, and those from the blank were mostly more negative than the measured ones. This layer's mean shift is negative from the blank and positive from the stack with no layer, so the calculation doesn't show which way it moves a threshold.", "threshold_shift_of_all_cells_V": {"mean": -0.082, "standard_error": 0.082, "cells": 128, "mean_from_the_stack_with_no_layer": 0.183}, "r2SCAN": {"vacuum_step_hafnia_less_silica_eV": -2.053, "slab_gap_eV": 3.875, "highest_filled_state_shares": {"Si": 0.02, "O": 0.92, "Hf": 0.02, "Al": 0.0, "Ac": 0.04}, "lowest_empty_state_shares": {"Si": 0.0, "O": 0.4, "Hf": 0.6, "Al": 0.0, "Ac": 0.0}, "threshold_shift_V": 0.258, "largest_force_left_eV_per_angstrom": 0.109, "dopants": {"Ac": {"effective_coordination_number": 5.57, "oxygen_bond_angstrom": 2.505, "share_of_its_oxygens_on_Si": 0.3, "share_of_its_oxygens_on_Hf": 0.6}, "Al": {"effective_coordination_number": 3.84, "oxygen_bond_angstrom": 1.77, "share_of_its_oxygens_on_Si": 0.17, "share_of_its_oxygens_on_Hf": 0.67}}, "Si_O_Si_bridges": 46, "oxygens_on_one_Si": 4, "O_O_bonds": 0}, "structure_from_the_learned_potentials": {"cell_angstrom": [10.5, 10.5, 29.0], "elements": "Si O O Si O O Si O O O O O O O O O O O Si Si O Si O O O O Si Si O O Si O O Si Si O Si O Si Si O O O O Si Si O O O O O O O Si Si O O O Si Si Si O O Si O O O Si O O O Si O O O O Hf O O O O Hf O O O O Hf O O O O O O Hf O Hf O O Hf O O O O Hf Hf Hf Hf Hf O Hf Hf Hf Hf O Hf Hf Hf O Hf O O O O Hf O Hf O O O O O O O O O O Hf O O Hf O Hf O O O Al Ac O Al Al O O O Ac O O O O Al O O Al O Al", "tags": "00100110100011011001000010011011101100100111100001101101110010010111010111121121111211222212122221221222112121112122112211122111221212221122211211111111111111111111", "positions_angstrom": [[9.808, 4.388, 6.116], [6.827, 3.411, 7.91], [9.869, 6.92, 12.214], [0.954, 9.727, 6.563], [6.502, 7.398, 5.567], [5.07, 6.776, 9.924], [2.954, 4.49, 9.268], [2.878, 5.903, 8.472], [8.567, 7.634, 9.882], [0.759, 0.532, 5.577], [5.803, 4.938, 6.119], [9.678, 7.114, 7.571], [4.98, 5.794, 12.331], [4.311, 1.434, 11.775], [9.866, 4.404, 7.73], [3.064, 8.368, 9.277], [9.48, 1.326, 12.014], [4.779, 7.23, 7.404], [6.358, 0.833, 6.551], [8.656, 0.162, 11.254], [8.28, 4.0, 5.721], [10.03, 7.358, 6.008], [0.396, 3.266, 5.623], [7.738, 0.859, 7.45], [6.195, 4.457, 10.288], [0.888, 8.255, 5.882], [6.811, 3.658, 6.313], [10.478, 8.457, 12.216], [3.005, 9.843, 11.414], [4.859, 0.7, 7.267], [10.371, 4.145, 9.231], [2.823, 7.19, 11.602], [6.3, 2.35, 12.75], [3.263, 0.778, 7.702], [5.815, 3.399, 9.157], [3.164, 4.67, 10.868], [3.914, 7.117, 8.747], [10.159, 9.804, 7.585], [6.028, 1.501, 11.418], [6.037, 6.415, 6.762], [4.265, 3.652, 8.728], [0.242, 3.61, 12.473], [6.03, 1.976, 9.889], [1.482, 3.914, 9.08], [3.334, 5.741, 12.072], [0.844, 1.93, 6.428], [7.196, 6.24, 7.921], [6.655, 10.052, 5.57], [10.175, 5.834, 5.441], [1.592, 1.631, 11.298], [9.735, 5.356, 10.124], [2.39, 1.992, 6.991], [0.812, 8.608, 10.801], [2.954, 0.877, 10.919], [7.415, 8.677, 5.964], [9.135, 9.334, 12.025], [9.963, 2.825, 10.056], [3.226, 0.953, 9.323], [9.21, 0.554, 8.097], [8.287, 7.394, 8.339], [0.106, 2.382, 11.501], [6.299, 2.237, 5.706], [8.869, 8.301, 5.32], [2.416, 8.492, 10.767], [10.222, 1.77, 7.628], [7.416, 6.21, 11.546], [7.023, 0.226, 11.448], [5.933, 5.871, 10.994], [7.6, 8.695, 7.607], [8.986, 0.255, 9.667], [2.43, 9.941, 7.231], [8.92, 6.463, 10.973], [4.393, 5.689, 18.006], [6.319, 8.02, 19.28], [6.133, 5.505, 19.988], [6.192, 9.05, 23.669], [6.179, 4.264, 18.268], [2.445, 8.136, 19.548], [2.694, 9.053, 23.671], [4.46, 3.109, 17.921], [1.413, 7.037, 15.546], [2.595, 9.703, 18.07], [4.282, 3.233, 14.697], [4.439, 6.647, 21.666], [5.894, 9.318, 16.062], [0.497, 8.843, 17.751], [4.437, 2.65, 23.243], [9.691, 6.611, 23.628], [0.941, 9.372, 21.857], [2.691, 3.798, 23.68], [9.68, 5.496, 20.058], [6.188, 1.357, 23.613], [9.623, 2.673, 19.738], [2.691, 10.487, 22.137], [0.933, 1.402, 21.658], [6.193, 10.488, 22.14], [4.437, 1.397, 21.657], [2.607, 4.144, 16.364], [9.692, 10.492, 22.143], [9.692, 9.055, 23.675], [7.943, 5.602, 18.147], [4.442, 9.37, 21.852], [7.941, 1.401, 21.661], [4.443, 7.904, 23.247], [1.059, 1.774, 19.526], [7.889, 1.593, 19.486], [0.938, 2.65, 23.248], [2.785, 4.303, 18.378], [6.186, 3.798, 23.67], [0.791, 7.038, 19.642], [7.84, 6.828, 19.682], [9.612, 4.216, 18.344], [7.944, 7.904, 23.248], [9.414, 4.502, 16.279], [6.189, 5.238, 22.146], [2.69, 5.239, 22.153], [4.305, 7.049, 19.476], [4.43, 0.462, 17.868], [0.942, 7.906, 23.252], [9.689, 1.359, 23.618], [3.834, 8.088, 14.37], [2.695, 0.266, 19.976], [4.263, 8.448, 18.012], [9.691, 5.241, 22.154], [7.944, 6.65, 21.665], [3.012, 2.045, 15.937], [9.986, 0.225, 19.877], [6.126, 0.264, 19.931], [7.942, 4.124, 21.86], [7.945, 9.372, 21.855], [2.606, 5.654, 19.955], [2.691, 6.611, 23.624], [8.04, 10.355, 18.167], [2.687, 1.356, 23.608], [0.94, 4.125, 21.865], [6.194, 6.608, 23.618], [5.999, 9.62, 17.976], [1.809, 1.095, 17.715], [4.436, 4.121, 21.855], [7.939, 2.652, 23.247], [9.688, 3.801, 23.68], [4.462, 1.659, 19.544], [2.804, 2.868, 19.87], [0.937, 6.652, 21.67], [1.528, 2.154, 14.864], [2.102, 8.391, 14.692], [0.708, 4.364, 14.585], [0.942, 3.454, 18.282], [4.824, 2.028, 13.617], [9.571, 9.562, 18.636], [6.503, 5.113, 16.2], [9.43, 8.067, 19.58], [4.289, 0.714, 14.638], [4.36, 5.667, 15.253], [6.18, 2.787, 19.775], [2.687, 5.345, 13.455], [2.689, 9.613, 15.98], [0.925, 8.78, 13.457], [4.391, 9.541, 15.218], [7.848, 3.026, 17.995], [0.577, 6.062, 17.94], [0.161, 7.323, 16.702], [8.999, 7.236, 16.228], [8.148, 5.73, 16.334]]}, "structure_after_r2SCAN": {"cell_angstrom": [10.5, 10.5, 29.0], "elements": "Si O O Si O O Si O O O O O O O O O O O Si Si O Si O O O O Si Si O O Si O O Si Si O Si O Si Si O O O O Si Si O O O O O O O Si Si O O O Si Si Si O O Si O O O Si O O O Si O O O O Hf O O O O Hf O O O O Hf O O O O O O Hf O Hf O O Hf O O O O Hf Hf Hf Hf Hf O Hf Hf Hf Hf O Hf Hf Hf O Hf O O O O Hf O Hf O O O O O O O O O O Hf O O Hf O Hf O O O Al Ac O Al Al O O O Ac O O O O Al O O Al O Al", "tags": "00100110100011011001000010011011101100100111100001101101110010010111010111121121111211222212122221221222112121112122112211122111221212221122211211111111111111111111", "positions_angstrom": [[9.808, 4.388, 6.116], [6.827, 3.411, 7.91], [9.844, 6.91, 12.18], [0.954, 9.727, 6.563], [6.502, 7.398, 5.567], [5.057, 6.796, 9.933], [2.943, 4.482, 9.254], [2.878, 5.903, 8.472], [8.534, 7.608, 9.887], [0.759, 0.532, 5.577], [5.803, 4.938, 6.119], [9.678, 7.114, 7.571], [4.902, 5.801, 12.329], [4.256, 1.417, 11.761], [9.866, 4.404, 7.73], [3.044, 8.365, 9.254], [9.43, 1.316, 11.994], [4.779, 7.23, 7.404], [6.358, 0.833, 6.551], [8.598, 0.158, 11.236], [8.28, 4.0, 5.721], [10.03, 7.358, 6.008], [0.396, 3.266, 5.623], [7.738, 0.859, 7.45], [6.179, 4.482, 10.288], [0.888, 8.255, 5.882], [6.811, 3.658, 6.313], [10.411, 8.459, 12.162], [2.961, 9.819, 11.392], [4.859, 0.7, 7.267], [10.351, 4.124, 9.228], [2.741, 7.163, 11.549], [6.214, 2.35, 12.771], [3.263, 0.778, 7.702], [5.814, 3.414, 9.161], [3.144, 4.643, 10.854], [3.914, 7.117, 8.747], [10.159, 9.804, 7.585], [5.97, 1.504, 11.431], [6.037, 6.415, 6.762], [4.265, 3.652, 8.728], [0.194, 3.623, 12.372], [6.013, 2.002, 9.911], [1.466, 3.908, 9.077], [3.258, 5.728, 12.048], [0.844, 1.93, 6.428], [7.196, 6.24, 7.921], [6.655, 10.052, 5.57], [10.175, 5.834, 5.441], [1.539, 1.592, 11.27], [9.675, 5.316, 10.122], [2.39, 1.992, 6.991], [0.757, 8.617, 10.754], [2.91, 0.852, 10.904], [7.415, 8.677, 5.964], [9.056, 9.314, 11.985], [9.93, 2.782, 10.006], [3.216, 0.949, 9.318], [9.21, 0.554, 8.097], [8.287, 7.394, 8.339], [0.062, 2.353, 11.459], [6.299, 2.237, 5.706], [8.869, 8.301, 5.32], [2.363, 8.479, 10.728], [10.222, 1.77, 7.628], [7.375, 6.209, 11.583], [6.971, 0.235, 11.443], [5.888, 5.881, 11.015], [7.6, 8.695, 7.607], [8.952, 0.236, 9.657], [2.43, 9.941, 7.231], [8.874, 6.43, 10.97], [4.142, 5.705, 17.97], [6.064, 8.021, 19.248], [5.89, 5.511, 19.951], [5.927, 9.068, 23.628], [5.94, 4.268, 18.224], [2.174, 8.148, 19.505], [2.429, 9.071, 23.63], [4.23, 3.118, 17.899], [1.22, 7.071, 15.529], [2.335, 9.718, 18.031], [4.101, 3.22, 14.663], [4.174, 6.665, 21.625], [5.7, 9.316, 16.066], [0.239, 8.865, 17.691], [4.172, 2.667, 23.202], [9.425, 6.629, 23.586], [0.676, 9.39, 21.816], [2.426, 3.816, 23.639], [9.422, 5.512, 20.024], [5.923, 1.374, 23.572], [9.36, 2.682, 19.707], [2.426, 10.505, 22.096], [0.668, 1.42, 21.617], [5.928, 10.506, 22.1], [4.172, 1.415, 21.616], [2.376, 4.113, 16.335], [9.427, 10.509, 22.102], [9.427, 9.073, 23.634], [7.711, 5.63, 18.104], [4.177, 9.388, 21.81], [7.676, 1.418, 21.62], [4.177, 7.921, 23.206], [0.805, 1.794, 19.484], [7.641, 1.606, 19.442], [0.673, 2.667, 23.206], [2.543, 4.301, 18.331], [5.92, 3.816, 23.629], [0.528, 7.052, 19.597], [7.587, 6.84, 19.642], [9.363, 4.227, 18.304], [7.678, 7.922, 23.207], [9.188, 4.494, 16.258], [5.924, 5.256, 22.105], [2.424, 5.257, 22.112], [4.043, 7.061, 19.433], [4.181, 0.485, 17.827], [0.676, 7.924, 23.211], [9.424, 1.377, 23.577], [3.657, 8.096, 14.352], [2.441, 0.276, 19.938], [4.008, 8.477, 18.006], [9.426, 5.259, 22.113], [7.679, 6.668, 21.624], [2.837, 2.025, 15.877], [9.734, 0.229, 19.838], [5.861, 0.275, 19.907], [7.676, 4.142, 21.819], [7.68, 9.39, 21.814], [2.342, 5.666, 19.914], [2.426, 6.628, 23.583], [7.788, 10.368, 18.142], [2.422, 1.374, 23.567], [0.675, 4.143, 21.824], [5.929, 6.626, 23.577], [5.745, 9.634, 17.964], [1.548, 1.107, 17.689], [4.171, 4.139, 21.814], [7.674, 2.67, 23.206], [9.423, 3.818, 23.639], [4.213, 1.676, 19.504], [2.558, 2.881, 19.836], [0.672, 6.67, 21.629], [1.364, 2.107, 14.802], [1.936, 8.411, 14.678], [0.524, 4.35, 14.528], [0.692, 3.484, 18.281], [4.72, 2.029, 13.612], [9.322, 9.58, 18.584], [6.286, 5.067, 16.196], [9.164, 8.086, 19.523], [4.164, 0.707, 14.604], [4.141, 5.68, 15.241], [5.937, 2.793, 19.748], [2.548, 5.339, 13.404], [2.512, 9.655, 15.945], [0.825, 8.82, 13.411], [4.225, 9.546, 15.184], [7.598, 3.032, 17.962], [0.317, 6.09, 17.896], [-0.078, 7.338, 16.637], [8.764, 7.227, 16.154], [7.921, 5.718, 16.293]]}, "run_times": ["melt and quench of 2 cells with the learned potential PET-MAD, 64 runs (164 atoms): 2,962 to 7,570 s each on 4 vCPUs (AMD EPYC).", "r²SCAN relaxation, 128 runs (164 atoms): 256 to 1,338 s each on 16 vCPUs (AMD EPYC, Intel Xeon).", "HSE06 single point, 4 runs (164 atoms): 573 to 1,251 s each on 16 vCPUs (AMD EPYC, Intel Xeon)."]}